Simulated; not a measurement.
{"series": "recombinative desorption, as the reaction changes (crystal: Si; face: (001)-2×1 with rebonded SB steps; cover of the other sites: H; site: the two atoms of the upper terrace's last dimer)", "what_changes": "the reaction", "about": "These values are gathered from the members' own records, and the series may have further members that aren't given here. A pair of members is compared in the methods that have both. The methods disagree on it if two put it in opposite orders, each by more than any stated margin, and it's otherwise too close to tell if one is within that margin. Signs are counted likewise. A percentage is null where the mean size is within the margin. Agreement between methods doesn't show that they're right.", "quantities": [{"quantity": "the barrier from the lowest earlier minimum on the surface to the saddle, in eV", "methods_and_checks": ["Plane-wave PAW DFT on slabs in the DFT code, with no zero-point terms. A learned potential proposed the structures, r²SCAN+rVV10 converged them, and any other method is a single point on those. This sort of step missed our check against measurements. Against 6 measured barriers to the desorption of H₂ from Si, Ge and diamond, and of HCl and HBr from Ge, with zero-point terms added and the lowest of our mechanisms for each, r²SCAN+rVV10 was off by 0.33 eV on average (15% of their mean size), and too high in 4. On the same structures the error was 0.34 eV (15%) in HSE06-D3(BJ), 0.43 eV (19%) in rev-vdW-DF2, 0.49 eV (21%) in RPBE. Of 8 differences over 0.3 eV between those cases, r²SCAN+rVV10 had the right sign in 8, and was off by 0.63 eV (39%) on average. Most of the references rest on desorption peaks with an assumed prefactor, and are uncertain by about 15%. The largest misses, on diamond, are each for one mechanism. RPBE has no dispersion term, so can put a state that dispersion binds, as it does a large adsorbed molecule, far too high. The methods' agreement is therefore also counted without it. A value “on a cluster” is a hybrid's on the slab, corrected to the named method on a cluster that is cut from it, and so isn't independent of that hybrid's."], "members": [{"member": "Br* + H* → HBr(g), at the two atoms of the upper terrace's last dimer (Si–Br and Si–H)", "note": "Its own record lists a doubt. In one of its states a bare dimer is flat, and the methods disagree on what that costs.", "r²SCAN+rVV10": 2.71, "CCSD(T) on a cluster": 2.91, "HSE06-D3(BJ)": 2.69, "rev-vdW-DF2": 2.47, "RPBE": 2.49, "ωB97M-V on a cluster": 3.0}, {"member": "CH₃* + H* → CH₄(g), at the two atoms of the upper terrace's last dimer (Si–CH₃ and Si–H)", "note": "Its own record lists a doubt. In one of its states a bare dimer is flat, and the methods disagree on what that costs.", "r²SCAN+rVV10": 2.85, "CCSD(T) on a cluster": 3.09, "HSE06-D3(BJ)": 2.84, "rev-vdW-DF2": 2.69, "RPBE": 2.71, "ωB97M-V on a cluster": 3.11}, {"member": "Cl* + H* → HCl(g), at the two atoms of the upper terrace's last dimer (Si–Cl and Si–H)", "note": "Its own record lists a doubt. In one of its states a bare dimer is flat, and the methods disagree on what that costs.", "r²SCAN+rVV10": 2.72, "CCSD(T) on a cluster": 2.75, "HSE06-D3(BJ)": 2.63, "rev-vdW-DF2": 2.47, "RPBE": 2.43, "ωB97M-V on a cluster": 2.83}, {"member": "H* + H* → H₂(g), at the two atoms of the upper terrace's last dimer (Si–H and Si–H)", "note": "Its own record lists a doubt. In one of its states a bare dimer is flat, and the methods disagree on what that costs.", "r²SCAN+rVV10": 2.61, "CCSD(T) on a cluster": 2.81, "HSE06-D3(BJ)": 2.58, "rev-vdW-DF2": 2.42, "RPBE": 2.44, "ωB97M-V on a cluster": 2.8}], "agreement": {"margin": 0.03, "all methods but CCSD(T) on a cluster and RPBE and ωB97M-V on a cluster": {"on_each_member's_sign": {"agree": 4, "disagree": 0}, "on_each_pair's_order": {"agree": 5, "disagree": 0, "too_close_to_tell": 1}}, "all methods": {"on_each_member's_sign": {"agree": 4, "disagree": 0}, "on_each_pair's_order": {"agree": 4, "disagree": 1, "too_close_to_tell": 1}}, "HSE06-D3(BJ) against r²SCAN+rVV10": {"on_each_member's_sign": {"agree": 4, "disagree": 0}, "on_each_pair's_order": {"agree": 5, "disagree": 0, "too_close_to_tell": 1}, "mean_difference": -0.0375, "mean_absolute_difference_as_percent_of_the_mean_size": 1.4, "mean_absolute_difference_in_changes_between_members_as_percent_of_their_mean_size": 34.2}, "rev-vdW-DF2 against r²SCAN+rVV10": {"on_each_member's_sign": {"agree": 4, "disagree": 0}, "on_each_pair's_order": {"agree": 5, "disagree": 0, "too_close_to_tell": 1}, "mean_difference": -0.21, "mean_absolute_difference_as_percent_of_the_mean_size": 7.7, "mean_absolute_difference_in_changes_between_members_as_percent_of_their_mean_size": 43.8}, "CCSD(T) on a cluster against r²SCAN+rVV10": {"on_each_member's_sign": {"agree": 4, "disagree": 0}, "on_each_pair's_order": {"agree": 4, "disagree": 1, "too_close_to_tell": 1}, "mean_difference": 0.167, "mean_absolute_difference_as_percent_of_the_mean_size": 6.2, "mean_absolute_difference_in_changes_between_members_as_percent_of_their_mean_size": 86.3}, "RPBE against r²SCAN+rVV10": {"on_each_member's_sign": {"agree": 4, "disagree": 0}, "on_each_pair's_order": {"agree": 4, "disagree": 0, "too_close_to_tell": 2}, "mean_difference": -0.205, "mean_absolute_difference_as_percent_of_the_mean_size": 7.5, "mean_absolute_difference_in_changes_between_members_as_percent_of_their_mean_size": 68.5}, "ωB97M-V on a cluster against r²SCAN+rVV10": {"on_each_member's_sign": {"agree": 4, "disagree": 0}, "on_each_pair's_order": {"agree": 4, "disagree": 0, "too_close_to_tell": 2}, "mean_difference": 0.212, "mean_absolute_difference_as_percent_of_the_mean_size": 7.8, "mean_absolute_difference_in_changes_between_members_as_percent_of_their_mean_size": 83.6}}}, {"quantity": "the largest rise on the whole way from the reactants to the products, any desorption included, in eV", "methods_and_checks": ["Plane-wave PAW DFT on slabs in the DFT code, with no zero-point terms. A learned potential proposed the structures, r²SCAN+rVV10 converged them, and any other method is a single point on those. This sort of step missed our check against measurements. Against 6 measured barriers to the desorption of H₂ from Si, Ge and diamond, and of HCl and HBr from Ge, with zero-point terms added and the lowest of our mechanisms for each, r²SCAN+rVV10 was off by 0.33 eV on average (15% of their mean size), and too high in 4. On the same structures the error was 0.34 eV (15%) in HSE06-D3(BJ), 0.43 eV (19%) in rev-vdW-DF2, 0.49 eV (21%) in RPBE. Of 8 differences over 0.3 eV between those cases, r²SCAN+rVV10 had the right sign in 8, and was off by 0.63 eV (39%) on average. Most of the references rest on desorption peaks with an assumed prefactor, and are uncertain by about 15%. The largest misses, on diamond, are each for one mechanism. RPBE has no dispersion term, so can put a state that dispersion binds, as it does a large adsorbed molecule, far too high. The methods' agreement is therefore also counted without it. A value “on a cluster” is a hybrid's on the slab, corrected to the named method on a cluster that is cut from it, and so isn't independent of that hybrid's."], "members": [{"member": "Br* + H* → HBr(g), at the two atoms of the upper terrace's last dimer (Si–Br and Si–H)", "note": "Its own record lists a doubt. In one of its states a bare dimer is flat, and the methods disagree on what that costs.", "r²SCAN+rVV10": 3.0, "HSE06-D3(BJ)": 3.01, "rev-vdW-DF2": 2.8, "RPBE": 2.55}, {"member": "CH₃* + H* → CH₄(g), at the two atoms of the upper terrace's last dimer (Si–CH₃ and Si–H)", "note": "Its own record lists a doubt. In one of its states a bare dimer is flat, and the methods disagree on what that costs.", "r²SCAN+rVV10": 2.85, "CCSD(T) on a cluster": 3.09, "HSE06-D3(BJ)": 2.84, "rev-vdW-DF2": 2.69, "RPBE": 2.71, "ωB97M-V on a cluster": 3.11}, {"member": "Cl* + H* → HCl(g), at the two atoms of the upper terrace's last dimer (Si–Cl and Si–H)", "note": "Its own record lists a doubt. In one of its states a bare dimer is flat, and the methods disagree on what that costs.", "r²SCAN+rVV10": 2.94, "HSE06-D3(BJ)": 2.9, "rev-vdW-DF2": 2.74, "RPBE": 2.5}, {"member": "H* + H* → H₂(g), at the two atoms of the upper terrace's last dimer (Si–H and Si–H)", "note": "Its own record lists a doubt. In one of its states a bare dimer is flat, and the methods disagree on what that costs.", "r²SCAN+rVV10": 2.61, "CCSD(T) on a cluster": 2.81, "HSE06-D3(BJ)": 2.58, "rev-vdW-DF2": 2.42, "RPBE": 2.44, "ωB97M-V on a cluster": 2.8}], "agreement": {"margin": 0.03, "all methods but RPBE and CCSD(T) on a cluster and ωB97M-V on a cluster": {"on_each_member's_sign": {"agree": 4, "disagree": 0}, "on_each_pair's_order": {"agree": 6, "disagree": 0}}, "all methods": {"on_each_member's_sign": {"agree": 4, "disagree": 0}, "on_each_pair's_order": {"agree": 4, "disagree": 2}}, "HSE06-D3(BJ) against r²SCAN+rVV10": {"on_each_member's_sign": {"agree": 4, "disagree": 0}, "on_each_pair's_order": {"agree": 6, "disagree": 0}, "mean_difference": -0.0175, "mean_absolute_difference_as_percent_of_the_mean_size": 0.8, "mean_absolute_difference_in_changes_between_members_as_percent_of_their_mean_size": 13.5}, "rev-vdW-DF2 against r²SCAN+rVV10": {"on_each_member's_sign": {"agree": 4, "disagree": 0}, "on_each_pair's_order": {"agree": 6, "disagree": 0}, "mean_difference": -0.188, "mean_absolute_difference_as_percent_of_the_mean_size": 6.6, "mean_absolute_difference_in_changes_between_members_as_percent_of_their_mean_size": 10.3}, "RPBE against r²SCAN+rVV10": {"on_each_member's_sign": {"agree": 4, "disagree": 0}, "on_each_pair's_order": {"agree": 4, "disagree": 2}, "mean_difference": -0.3, "mean_absolute_difference_as_percent_of_the_mean_size": 10.5, "mean_absolute_difference_in_changes_between_members_as_percent_of_their_mean_size": 95.2}, "CCSD(T) on a cluster against r²SCAN+rVV10": {"on_each_member's_sign": {"agree": 2, "disagree": 0}, "on_each_pair's_order": {"agree": 1, "disagree": 0}, "mean_difference": 0.22, "mean_absolute_difference_as_percent_of_the_mean_size": 8.1, "mean_absolute_difference_in_changes_between_members_as_percent_of_their_mean_size": 16.7}, "ωB97M-V on a cluster against r²SCAN+rVV10": {"on_each_member's_sign": {"agree": 2, "disagree": 0}, "on_each_pair's_order": {"agree": 1, "disagree": 0}, "mean_difference": 0.225, "mean_absolute_difference_as_percent_of_the_mean_size": 8.2, "mean_absolute_difference_in_changes_between_members_as_percent_of_their_mean_size": 29.2}}}, {"quantity": "the reaction energy, in eV", "methods_and_checks": ["Plane-wave PAW DFT on slabs in the DFT code, with no zero-point terms. A learned potential proposed the structures, r²SCAN+rVV10 converged them, and any other method is a single point on those. This sort of step missed our check against measurements. Against 6 measured barriers to the desorption of H₂ from Si, Ge and diamond, and of HCl and HBr from Ge, with zero-point terms added and the lowest of our mechanisms for each, r²SCAN+rVV10 was off by 0.33 eV on average (15% of their mean size), and too high in 4. On the same structures the error was 0.34 eV (15%) in HSE06-D3(BJ), 0.43 eV (19%) in rev-vdW-DF2, 0.49 eV (21%) in RPBE. Of 8 differences over 0.3 eV between those cases, r²SCAN+rVV10 had the right sign in 8, and was off by 0.63 eV (39%) on average. Most of the references rest on desorption peaks with an assumed prefactor, and are uncertain by about 15%. The largest misses, on diamond, are each for one mechanism. RPBE has no dispersion term, so can put a state that dispersion binds, as it does a large adsorbed molecule, far too high. The methods' agreement is therefore also counted without it. A value “on a cluster” is a hybrid's on the slab, corrected to the named method on a cluster that is cut from it, and so isn't independent of that hybrid's."], "members": [{"member": "Br* + H* → HBr(g), at the two atoms of the upper terrace's last dimer (Si–Br and Si–H)", "note": "Its own record lists a doubt. In one of its states a bare dimer is flat, and the methods disagree on what that costs.", "r²SCAN+rVV10": 3.0, "HSE06-D3(BJ)": 3.01, "rev-vdW-DF2": 2.8, "RPBE": 2.55}, {"member": "CH₃* + H* → CH₄(g), at the two atoms of the upper terrace's last dimer (Si–CH₃ and Si–H)", "note": "Its own record lists a doubt. In one of its states a bare dimer is flat, and the methods disagree on what that costs.", "r²SCAN+rVV10": 1.85, "HSE06-D3(BJ)": 1.85, "rev-vdW-DF2": 1.68, "RPBE": 1.43}, {"member": "Cl* + H* → HCl(g), at the two atoms of the upper terrace's last dimer (Si–Cl and Si–H)", "note": "Its own record lists a doubt. In one of its states a bare dimer is flat, and the methods disagree on what that costs.", "r²SCAN+rVV10": 2.94, "HSE06-D3(BJ)": 2.9, "rev-vdW-DF2": 2.74, "RPBE": 2.5}, {"member": "H* + H* → H₂(g), at the two atoms of the upper terrace's last dimer (Si–H and Si–H)", "note": "Its own record lists a doubt. In one of its states a bare dimer is flat, and the methods disagree on what that costs.", "r²SCAN+rVV10": 2.09, "HSE06-D3(BJ)": 2.09, "rev-vdW-DF2": 1.89, "RPBE": 1.83}], "agreement": {"margin": 0.03, "all methods but RPBE": {"on_each_member's_sign": {"agree": 4, "disagree": 0}, "on_each_pair's_order": {"agree": 6, "disagree": 0}}, "all methods": {"on_each_member's_sign": {"agree": 4, "disagree": 0}, "on_each_pair's_order": {"agree": 6, "disagree": 0}}, "HSE06-D3(BJ) against r²SCAN+rVV10": {"on_each_member's_sign": {"agree": 4, "disagree": 0}, "on_each_pair's_order": {"agree": 6, "disagree": 0}, "mean_difference": -0.0075, "mean_absolute_difference_as_percent_of_the_mean_size": 0.5, "mean_absolute_difference_in_changes_between_members_as_percent_of_their_mean_size": 3.5}, "rev-vdW-DF2 against r²SCAN+rVV10": {"on_each_member's_sign": {"agree": 4, "disagree": 0}, "on_each_pair's_order": {"agree": 6, "disagree": 0}, "mean_difference": -0.193, "mean_absolute_difference_as_percent_of_the_mean_size": 7.8, "mean_absolute_difference_in_changes_between_members_as_percent_of_their_mean_size": 2.1}, "RPBE against r²SCAN+rVV10": {"on_each_member's_sign": {"agree": 4, "disagree": 0}, "on_each_pair's_order": {"agree": 6, "disagree": 0}, "mean_difference": -0.393, "mean_absolute_difference_as_percent_of_the_mean_size": 15.9, "mean_absolute_difference_in_changes_between_members_as_percent_of_their_mean_size": 13.7}}}]}